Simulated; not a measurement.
{"formula": "(C6H8N2)(C6Br2F4)", "space_group": "P-1", "property": "spin–orbit splittings at the band edges", "method": {"name": "r²SCAN with spin–orbit coupling", "program": "dft", "known_error": "In our tests on 11 semiconductors with no atom heavier than tellurium, r²SCAN's split-off energies were typically 5% under the measured ones (in Carrier and Wei, arXiv:cond-mat/0403409), while its gaps are usually too narrow, and its spin splittings have had only one test against measurement (Sakano et al., arXiv:1205.3005)."}, "notes": ["The bands, and so the gap, were made self-consistent with spin–orbit coupling, with no atom moved.", "The crystal has an inversion, which with time reversal keeps every level twofold, so no band's spins are split.", "Coordinates of k are in the reciprocal axes of the conventional cell.", "The remaining notes are on the crystal's structure and ground state.", "In a crystal of molecules, the gap in r²SCAN+rVV10 was typically 35 to 45% narrower than by G₀W₀ in our tests."], "structure": {"cell": {"a": 4.682, "b": 6.52, "c": 10.866, "alpha": 83.39, "beta": 84.09, "gamma": 79.09}, "sites": [["C", "2i", 0.0977, 0.004, 0.3811], ["C", "2i", 0.1678, 0.1447, 0.4558], ["C", "2i", 0.2839, 0.6208, 0.933], ["C", "2i", 0.3502, 0.3047, 0.4061], ["C", "2i", 0.3876, 0.7024, 0.0284], ["C", "2i", 0.395, 0.4181, 0.903], ["H", "2i", 0.1776, 0.0062, 0.2837], ["H", "2i", 0.2177, 0.4624, 0.4019], ["H", "2i", 0.448, 0.2766, 0.3128], ["H", "2i", 0.5232, 0.3027, 0.4667], ["N", "2i", 0.0669, 0.138, 0.5756], ["Br", "2i", 0.2589, 0.3122, 0.7702], ["F", "2i", 0.0732, 0.7408, 0.8697], ["F", "2i", 0.2735, 0.8973, 0.054]], "relaxed_in": "r²SCAN+rVV10", "starting_structure": "a measured one from the Crystallography Open Database"}, "values": {"r²SCAN_gap_without_the_coupling_eV": 3.21, "r²SCAN_gap_with_the_coupling_eV": 3.21, "valence_top_at": "zone-boundary point k = (0.5, 0.5, 0)", "conduction_bottom_at": "zone-boundary point k = (0, 0.5, 0)", "valence_spin_splitting_meV": 0, "valence_spin_splitting_coefficient_α_eV_Å": 0, "conduction_spin_splitting_meV": 0, "conduction_spin_splitting_coefficient_α_eV_Å": 0}, "ground_state": {"method": "r²SCAN+rVV10", "program": "dft", "energy_above_hull_meV_per_atom": 345, "magnetic_order": "none"}, "notes_on_the_results": {"notes": ["Without the coupling, neither edge is a threefold level that lies clear of the other bands, so no split-off energy is given."]}, "run_times": {"this_property": ["r²SCAN single point (28 atoms, 30 k-points): 14 s on 4 vCPUs (AMD EPYC).", "r²SCAN single point (28 atoms, 140 k-points): 11 s on 16 vCPUs (AMD EPYC).", "r²SCAN single point with band energies, 3 runs (28 atoms, 30 k-points): from 6 s (bands at 15 k-points) to 32 s (bands at 128 k-points) on 16 vCPUs, summing to 49 s.", "r²SCAN+SOC single point with band energies (28 atoms, 30 k-points, with a search for the band edges over many further k-points): 13 s on 16 vCPUs (AMD EPYC).", "Together these used 20 vCPU-minutes."]}}